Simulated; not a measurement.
{"formula": "Sr2Bi2O5", "space_group": "P2_1/c", "property": "electronic permittivity and Born charges", "method": {"name": "HSE06 perturbation theory, with the ions held, on the structure from r²SCAN", "program": "dft", "known_error": "In our tests of HSE06 on 19 crystals without moments, the electronic permittivity was typically 2% from the measured one, and at worst 35% too low."}, "notes": ["The indices and the reflectance, at normal incidence, hold well below the gap and above the vibrations, and the polarisability is by Clausius and Mossotti's relation. A single permittivity is a mean over directions, and the single index and the reflectance follow from the mean electronic permittivity. The principal indices are listed lowest first, and the birefringence is their spread.", "Tensors have x along a and y in the plane of a and b, and a Born tensor is that of the atom at its site's listed position, with a row for each direction of the field. An element's sites are numbered in the structure's order.", "The structure's stability wasn't tested in HSE06.", "The values leave out spin–orbit coupling.", "The remaining notes are on the crystal's structure and ground state.", "With spin–orbit coupling a gap in r²SCAN is usually too narrow, so it needn't be nearer the real one than the gap without."], "caution": "The crystal's structure or ground state is in some doubt; see the notes after the results.", "values": {"electronic_permittivity": 4.47, "refractive_index": 2.12, "principal_refractive_indices": [2.003, 2.083, 2.252], "birefringence": 0.249, "reflectance_below_the_gap": 0.128, "electronic_polarisability_Å3_per_formula_unit": 19.8, "electronic_permittivity_tensor": [[4.14, 0, -0.34], [0, 4.34, 0], [-0.34, 0, 4.94]], "born_charges_e": [{"site": "Sr", "mean": 2.62, "tensor": [[2.93, 0.01, 0.12], [0.13, 2.54, 0.24], [0.13, 0.03, 2.38]]}, {"site": "Bi", "mean": 3.57, "tensor": [[2.97, 0.09, -0.88], [0.72, 3.55, -0.73], [-1.03, -0.47, 4.19]]}, {"site": "O1", "mean": -2.79, "tensor": [[-2.49, 0.94, 1.43], [0.86, -2.39, -0.71], [1.25, -0.78, -3.51]]}, {"site": "O2", "mean": -2.55, "tensor": [[-2.26, 0.15, 0.25], [0.24, -2.33, 0.89], [0.26, 0.76, -3.08]]}, {"site": "O3", "mean": -2.24, "tensor": [[-2.4, -0.66, -0.21], [-0.62, -2.58, -0.26], [0.01, 0.08, -1.74]]}]}, "structure": {"cell": {"a": 7.175, "b": 7.034, "c": 6.306, "beta": 103.94}, "sites": [["Sr", "4e", 0.3773, 0.0754, 0.2117], ["Bi", "4e", 0.1217, 0.6197, 0.2318], ["O", "2a", 0, 0, 0], ["O", "4e", 0.3064, 0.7007, 0.9542], ["O", "4e", 0.3214, 0.097, 0.7995]], "relaxed_in": "r²SCAN", "starting_structure": "a guess, made by putting other elements into another crystal's structure, and relaxing or resizing it with learned potentials"}, "ground_state": {"method": "r²SCAN", "program": "dft", "energy_above_hull_meV_per_atom": 16, "magnetic_order": "none"}, "notes_on_the_results": {"notes": ["The remaining notes are on the crystal's structure and ground state.", "The crystal lies 16 meV per atom above another structure of this formula, one from the Materials Project in space group Pnma.", "Without spin–orbit coupling, a wide gap in r²SCAN of an oxide of Bi is typically within about 10% of the measured edge of absorption."]}, "run_times": {"this_property": ["HSE06 single point (18 atoms, 16 k-points): 27 s on 16 vCPUs (Intel Xeon).", "HSE06 DFPT permittivity and Born charges with their ground state (18 atoms, 16 k-points, further k-points of its own for the field's response): 2.5 min on 16 vCPUs (Intel Xeon).", "Together these used 47 vCPU-minutes."]}}